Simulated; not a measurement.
{"formula": "Sr2V2O7", "space_group": "C2/m", "property": "surface energy and band edges", "of": {"face": "(1 1 -1)", "termination": "2 O, with V at 0.23 Å beneath it as cut"}, "method": {"name": "r²SCAN on a slab, with HSE06 for the band edges that are marked so", "program": "dft", "known_error": "In our tests on ten faces, ionisation energies were on average 0.4 eV off in HSE06 and 0.8 in r²SCAN, and up to 1.1 and 1.7 too low (MgO), and seven faces' affinities 0.3 and 0.4 eV off on average, and up to 0.9 and 1.2; the surface energy is untested."}, "notes": ["The band edges are the crystal's own, and leave out the face's states in the gap.", "The cut breaks 4.5 Sr–O (2.54 Å) and 4.5 V–O (1.69 Å) bonds per nm², for the two new faces together.", "The slab is bare and stoichiometric. A learned potential (PET-OMat) chose its cut and starting positions, from which r²SCAN relaxed it, with its middle held. A reconstruction may have been missed.", "The remaining notes are on the crystal's structure and ground state.", "In our tests on thirteen oxides of pentavalent V, the gap in r²SCAN was from 13% narrower than the measured one to 30% wider, and more often wider."], "caution": "Some of these results are doubtful; see the notes after them.", "structure": {"cell": {"a": 7.604, "b": 9.711, "c": 4.994, "beta": 101.29}, "sites": [["Sr", "4g", 0, 0.3012, 0], ["V", "4i", 0.2186, 0, 0.4168], ["O", "2c", 0, 0, 0.5], ["O", "4i", 0.3717, 0, 0.7096], ["O", "8j", 0.2408, 0.143, 0.2331]], "relaxed_in": "r²SCAN", "starting_structure": "a calculated one from the Alexandria database", "slab": {"atoms": 55, "thickness_A": 20.5, "surface_cell": {"a": 6.17, "b": 7.45, "gamma": 106.2}}}, "values": {"surface_energy_J_per_m2": 0.66, "ionisation_energy_eV": 7.34, "electron_affinity_eV": 3.63, "ionisation_energy_hse06_eV": 8.12, "electron_affinity_hse06_eV": 3.22, "gap_at_face_eV": 3.35, "filled_surface_states_above_valence_top_eV": 0.35, "tensile_surface_stress_averaged_over_directions_N_per_m": 1.4, "outer_atoms_move_out_from_slab_middle_A": {"O": {"least": -0.32, "greatest": 0.52}}}, "ground_state": {"method": "r²SCAN", "program": "dft", "energy_above_hull_meV_per_atom": 26, "magnetic_order": "none"}, "notes_on_the_results": {"notes": ["Relaxing forms new V–O bonds of 1.71 Å in place of severed ones.", "It moves O atoms by up to 1.6 Å, so the values are of a face that has rearranged, and may no longer end as it was cut.", "The surface stress isn't converged with thickness: a thinner slab gives 0.9 N/m.", "The remaining notes are on the crystal's structure and ground state.", "The crystal lies 26 meV per atom above another structure of this formula, in space group P4_1."]}, "run_times": {"this_property": ["The learned potential PET-OMat, first guess at the structure, which DFT may not use (11 atoms): 9 s on 4 vCPUs (Intel Xeon).", "The learned potential PET-OMat, screening and relaxations of candidate slabs, 3 runs (at most 128 atoms): from 68 s (1 face) to 9.2 min (13 faces) on 16 vCPUs, summing to 12 min.", "r²SCAN relaxation in a fixed cell, 6 runs (cell with vacuum): from 13 s (22 atoms, 12 k-points, 8 steps) to 40 s (55 atoms, 9 k-points, 10 steps) on 16 vCPUs (AMD EPYC), summing to 2.5 min.", "r²SCAN single point, 6 runs (cell with vacuum): from 7 s (22 atoms, 20 k-points) to 31 s (55 atoms, 12 k-points) on 16 vCPUs, summing to 1.7 min.", "r²SCAN single point, 5 runs: from 8 s (11 atoms, 75 k-points) to 21 s (33 atoms, 4 k-points, cell with vacuum) on 4 vCPUs (AMD EPYC), summing to 64 s.", "r²SCAN single point with band energies, 2 runs (55 atoms, cell with vacuum): 28 s (12 k-points, bands at 20 k-points) and 47 s (15 k-points, bands at 29 k-points) on 16 vCPUs (AMD EPYC).", "r²SCAN single point with band energies, 2 runs (11 atoms, bands at 1 k-point): 6 s (36 k-points) and 7 s (54 k-points) on 4 vCPUs (AMD EPYC).", "HSE06 single point with band energies (11 atoms, 36 k-points, bands at 4 k-points): 12 s on 16 vCPUs (AMD EPYC).", "HSE06 single point, 2 runs (33 atoms, cell with vacuum): 22 s (6 k-points) and 28 s (4 k-points) on 16 vCPUs.", "Together these used 5.0 vCPU-hours.", "These runs were for 4 cuts of its faces together."]}}